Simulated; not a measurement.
{"formula": "CaCu2Si8O20", "space_group": "P-42_1c", "property": "band gap", "method": {"name": "HSE06, without phonons or spin–orbit coupling, but for the values that name the coupling", "program": "dft", "known_error": "In our one test on a compound with trivalent Cu, Ag or Au, the mixed-valent AgO, HSE06's gap was a few tenths of an eV narrower than the measured one, though it often overstates other metals' gaps between d levels."}, "notes": ["If this gap lies between the filled and the empty d levels of Cu, HSE06 may overstate it, since in pyrite it sets such levels over 1 eV farther apart than GW does (Zhang and Jiang, 2021, Front. Chem. 9, 747972)."], "structure": {"cell": {"a": 7.217, "c": 15.182}, "sites": [["Ca", "2a", 0, 0, 0], ["Cu", "4d", 0, 0.5, 0.0872], ["Si", "8e", 0.1846, 0.2572, 0.3534], ["Si", "8e", 0.1825, 0.7448, 0.8531], ["O", "8e", 0.0338, 0.7345, 0.3742], ["O", "8e", 0.0384, 0.2263, 0.8759], ["O", "8e", 0.1005, 0.2687, 0.0817], ["O", "8e", 0.098, 0.7283, 0.5866], ["O", "8e", 0.2119, 0.2247, 0.2487]], "relaxed_in": "r²SCAN", "starting_structure": "a calculated one from the Materials Project"}, "values": {"band_gap_eV": 3.32, "gap_type": "direct", "valence_top_at": "M", "conduction_bottom_at": "M", "least_direct_gap_eV": 3.32, "band_gap_with_spin_orbit_eV": 3.31}, "ground_state": {"method": "r²SCAN", "program": "dft", "energy_above_hull_meV_per_atom": 71, "band_gap_eV": 1.78, "magnetic_order": "none"}, "notes_on_the_results": {"notes": ["The gap with spin–orbit coupling is HSE06's, less the 0.01 eV that the coupling takes from the gap in r²SCAN on this structure.", "In hindsight, the test on AgO probably shows no error of HSE06's."]}, "run_times": {"this_property": ["HSE06 single point with band energies (62 atoms, 16 k-points, bands at 4 k-points): 82 s on 32 vCPUs (Intel Xeon).", "r²SCAN+SOC single point with band energies (62 atoms, 16 k-points, with a search for the band edges over many further k-points): 3.2 min on 16 vCPUs (AMD EPYC).", "Together these used 95 vCPU-minutes.", "Of these, the runs added for a study of the band edges with spin–orbit coupling (methods run: r²SCAN+SOC) used 51 vCPU-minutes.", "A calculation may also rest on runs that weren't added for it."]}}